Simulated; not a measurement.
{"formula": "Ag2HgSnTe3S", "space_group": "Cm", "property": "electronic permittivity and Born charges", "method": {"name": "HSE06 perturbation theory, with the ions held, on the structure from r²SCAN+rVV10", "program": "dft", "known_error": "In our tests of HSE06 on 19 crystals without moments, the electronic permittivity was typically 2% from the measured one, and at worst 35% too low."}, "notes": ["The structure's stability wasn't tested in HSE06.", "The remaining notes are on the crystal's structure and ground state.", "The ground state's two gaps alone don't show whether spin–orbit coupling has inverted the bands.", "r²SCAN+rVV10 puts Cu's and Ag's filled d levels too high, so such a compound's gap is typically 0.6 to 1.1 eV too narrow, and can close."], "caution": "Some of these results are doubtful; see the notes after them.", "structure": {"cell": {"a": 8.739, "b": 8.94, "c": 7.628, "beta": 124.69}, "sites": [["Ag", "4b", 0, 0.219, 0], ["Hg", "2a", 0.5279, 0, 0.4713], ["Sn", "2a", 0.0243, 0, 0.4622], ["Te", "2a", 0.6351, 0, 0.1879], ["Te", "4b", 0.1214, 0.2446, 0.7298], ["S", "2a", 0.1451, 0, 0.2423]], "relaxed_in": "r²SCAN+rVV10", "starting_structure": "a calculated one from the Open Quantum Materials Database"}, "values": {"electronic_permittivity": null, "refractive_index": null, "principal_refractive_indices": null, "birefringence": null, "reflectance_below_the_gap": null, "electronic_polarisability_Å3_per_formula_unit": null, "electronic_permittivity_tensor": null, "born_charges_e": null}, "ground_state": {"method": "r²SCAN+rVV10", "program": "dft", "energy_above_hull_meV_per_atom": 46, "magnetic_order": "none"}, "notes_on_the_results": {"notes": ["The numbers that follow are only as calculated, and are too unsure to count as results. The response to a field didn't converge with the k-points of our usual mesh, and no finer one was run.", "Electronic permittivity ε∞, with the ions held: 9.49 along b, and from 8.11 to 8.89 in the plane of a and c, with a mean of 8.83. Well below the gap and above the vibrations, the mean gives a refractive index of 2.972, and the birefringence is 0.232.", "Born charges in e, as means over directions: Ag +1.18, Hg +2.84 (principal values +2.24, +3.02 and +3.27), Sn +2.90, Te1 −1.74 (principal values −2.32, −1.58 and −1.32), Te2 −1.81 (principal values −2.79, −1.67 and −0.98), S −2.73 (principal values −3.74, −2.43 and −2.02).", "Where the gap without exact exchange is narrow or closed, as it is here, HSE06's electronic permittivity can be far off.", "Spin–orbit coupling may invert the bands, and these values, which leave it out, could then be far off."]}, "run_times": {"this_property": ["HSE06 single point (8 atoms, 32 k-points): 22 s on 16 vCPUs (AMD EPYC).", "HSE06 DFPT permittivity and Born charges with their ground state (8 atoms, 32 k-points): 14 min on 16 vCPUs (AMD EPYC).", "Together these used 4.0 vCPU-hours."]}}